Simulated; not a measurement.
{"formula": "Si2ON2", "space_group": "Cmc2_1", "property": "a dopant's or impurity's charge states, levels and formation energy", "of": {"defect": "H on N's site"}, "series": ["Guests on N's site in Si2ON2 (Cmc2_1)", "H on N's site in different crystals"], "results": {"r²SCAN": {"method": {"name": "r²SCAN supercell at one k-point, searched from several starting structures in PBEsol, corrected for its size, and set against HSE06's band edges, with the energies of the states that are stable or nearly so from a larger supercell of 160 atoms", "program": "VASP 6.6.1 for the supercells and the alignment of the band edges, and our DFT code for the host's permittivities, gap in HSE06 and competing phases, with our own scripts for the search, the relaxations and the size correction", "known_error": "As it's run here, against 16 measured levels of s and p elements on a site (12 in Si or Ge), this method was 0.09 eV off on average, or 7% of the gap (34% at worst), where guessing mid-gap is 31% off. That passed our mark. It gave no value for 2 more. The tests of the method as it's run here weren't blind: the calculation, and our rules for which values count, were refined after results on those cases had been seen, though nothing was fitted to them. Formation energies were checked only for 8 interstitial 3d metals in Si, and were 0.43 eV (16%) from measured ones on average, and mostly too low.", "formation_energies": "They are VASP's, all lowered by 0.14 eV, which is our DFT code's difference from it on single points at a charge of 0, each with its own elements. That is because VASP's PAW files here are lighter."}, "values": {"host_band_gap_in_HSE06_eV": 6.62, "stable_charges": [2, 0, -2], "further_charges_may_be_stable": true, "transition_levels": [{"charges": "+2/0", "above_valence_band_eV": 2.0, "below_conduction_band_eV": 4.61}, {"charges": "0/-2", "above_valence_band_eV": 5.01, "below_conduction_band_eV": 1.6}], "formation_energy_with_fermi_level_at_valence_band_top_eV": {"+2": -0.41, "+1": 2.03, "0": 3.6, "-1": 8.68, "-2": 13.62, "-3": 20.64}, "formation_energy_with_fermi_level_in_mid_gap_eV": 3.6, "growth_for_these_energies": {"favours_the_defect": "most", "chemical_potentials_from_elements_at_0_K_eV": {"H": -0.71, "N": -2.3}, "in_equilibrium_with": ["H₂ gas at 1000 K and 1 bar", "elemental Si", "solid SiO₂ from the Materials Project"]}, "capture_of_a_carrier": {"charge_before": 2, "captures": "electron", "zero_phonon_line_eV": 4.17, "relaxation_energy_eV": 1.57, "mean_phonon_energy_meV": null, "huang_rhys_factor": null, "classical_barrier_to_nonradiative_capture_eV": null, "emission_peak_if_radiative_eV": 2.6, "emission_width_at_300_K_eV": null}}, "bader_charges": {"method": "Bader's partition of r²SCAN's density in our DFT code, on VASP's structures and spins, in units of e. They are usually much smaller than formal charges.", "by_the_cell's_charge": {"+2": {"guest": -0.75, "atom_that_it_replaces": -2.41, "nearest_neighbours": [{"element": "Si", "count": 2, "mean_charge": 3.17, "in_the_perfect_crystal": 3.26}]}, "0": {"guest": -0.75, "atom_that_it_replaces": -2.41, "nearest_neighbours": [{"element": "Si", "count": 1, "mean_charge": 3.18, "in_the_perfect_crystal": 3.26}]}, "−2": {"guest": -0.59, "atom_that_it_replaces": -2.41, "nearest_neighbours": [{"element": "Si", "count": 3, "mean_charge": 2.49, "in_the_perfect_crystal": 3.26}]}}}, "second_code": {"method": "Our DFT code repeated the stable states in r²SCAN as single points on VASP's structures and spins, with its own PAW files and its own energies of the elements. It then searched each for a lower electronic state, with the spin free and the atoms held. The structures, the band edges, any change in a larger supercell and any hydrogen-like estimate are taken from the first calculation, so those aren't checked.", "levels_above_valence_band": {"(+2/0)": {"VASP_eV": 2.0, "dft_eV": 2.05, "difference_as_percent_of_the_gap": 0.7}, "(0/−2)": {"VASP_eV": 5.01, "dft_eV": 5.01, "difference_as_percent_of_the_gap": 0.0}}, "formation_energy_from_the_elements_in_mid_gap": {"VASP_eV": 5.32, "dft_eV": 5.18, "difference_as_percent": -2.6}, "search_by_charge": {"+2": "It found no state more than 0.05 eV lower.", "0": "It found no state more than 0.05 eV lower.", "−2": "It found no state more than 0.05 eV lower."}}, "g0w0": {"method": "Our DFT code ran G₀W₀ from r²SCAN, without spin–orbit coupling, on the host's own cell, with a k-mesh of 3×3×3, and on the defect's closed shells, with the supercell's 80 sites and one k-point. A closed shell's quasiparticle gives the level with the atoms held, and our own code corrects that for the cell's size, taking its charge as a point. VASP's energy of the relaxation that follows is added where an electron leaves, and subtracted where one arrives. A level that takes several electrons at once is the mean of its steps. These levels weren't converged in the cell's size or checked against measurements, and a d or f level can depend strongly on the functional from which G₀W₀ starts.", "host's_gap_eV": 7.62, "levels": {"(+2/0)": {"r²SCAN's_level_as_percent_of_HSE06's_gap": 30, "G₀W₀'s_level_above_its_valence_band_eV": 2.36, "as_percent_of_its_gap": 31, "steps": [{"from_charge": 2, "to_charge": 1, "G₀W₀'s_level_with_the_atoms_held_eV": 4.58, "r²SCAN's_relaxation_energy_eV": 1.57, "change_in_a_larger_supercell_eV": 0.05}, {"from_charge": 0, "to_charge": 1, "G₀W₀'s_level_with_the_atoms_held_eV": 0.46, "r²SCAN's_relaxation_energy_eV": 1.18, "change_in_a_larger_supercell_eV": 0.03}]}, "(0/−2)": {"r²SCAN's_level_as_percent_of_HSE06's_gap": 76, "G₀W₀'s_level_above_its_valence_band_eV": 5.6, "as_percent_of_its_gap": 74, "steps": [{"from_charge": 0, "to_charge": -1, "G₀W₀'s_level_with_the_atoms_held_eV": 7.18, "r²SCAN's_relaxation_energy_eV": 1.4}, {"from_charge": -2, "to_charge": -1, "G₀W₀'s_level_with_the_atoms_held_eV": 4.14, "r²SCAN's_relaxation_energy_eV": 1.39, "change_in_a_larger_supercell_eV": -0.1}]}}}}, "HSE06": {"method": {"name": "HSE06 supercell at one k-point, with the atoms relaxed from where r²SCAN left them after a search in PBEsol, and corrected for its size, with r²SCAN's changes of energy in a larger supercell of 160 atoms", "program": "Our DFT code, after the semilocal runs in VASP 6.6.1, with our own scripts for the search, the relaxations and the size correction", "known_error": "As it's run here, against 18 measured levels of s and p elements on a site (13 in Si or Ge), this method was 0.08 eV off on average, or 9% of the gap (36% at worst), and mostly too high, where guessing mid-gap is 32% off. That passed our mark. The tests of the method as it's run here weren't blind: the calculation, and our rules for which values count, were refined after results on those cases had been seen, though nothing was fitted to them."}, "values": {"host_band_gap_eV": 6.6, "stable_charges": [2, 0, -2], "transition_levels": [{"charges": "+2/0", "above_valence_band_eV": 1.98, "below_conduction_band_eV": 4.61}, {"charges": "0/-2", "above_valence_band_eV": 4.93, "below_conduction_band_eV": 1.66}]}}, "DD-RSH-CAM": {"method": {"name": "DD-RSH-CAM supercell at one k-point, with the atoms relaxed from where r²SCAN left them after a search in PBEsol, and corrected for its size, with r²SCAN's changes of energy in a larger supercell of 160 atoms", "program": "Our DFT code, after the semilocal runs in VASP 6.6.1, with our own scripts for the search, the relaxations and the size correction", "known_error": "As it's run here, against 16 measured levels of s and p elements on a site (13 in Si or Ge), this method was 0.10 eV off on average, or 10% of the gap (42% at worst), and mostly too high, where guessing mid-gap is 31% off. That passed our mark. It gave no value for 2 more. The tests of the method as it's run here weren't blind: the calculation, and our rules for which values count, were refined after results on those cases had been seen, though nothing was fitted to them."}, "values": {"host_band_gap_eV": 8.13, "stable_charges": [2, 0, -2], "transition_levels": [{"charges": "+2/0", "above_valence_band_eV": 3.06, "below_conduction_band_eV": 5.07}, {"charges": "0/-2", "above_valence_band_eV": 6.07, "below_conduction_band_eV": 2.06}]}}}, "agreement": "The functionals r²SCAN, HSE06 and DD-RSH-CAM agree that this defect can turn positive (a donor level) or negative (an acceptor level), and that it is stable at a charge of +2, 0 and −2. A level counts here however deep it is, and needn't dope the crystal. Further charges may be stable in r²SCAN. Of the levels that can be compared, (+2/0) differs most: r²SCAN, HSE06 and DD-RSH-CAM put it 30%, 30% and 38% of the way up their gaps, and differ by 8% of the gap. These results aren't independent: the hybrids start from r²SCAN's structures and spins, or from each other's, and try no other charge, and r²SCAN takes HSE06's band edges.", "formation_energy_from_the_elements_in_mid_gap": {"about": "The guest comes from its element at 0 K, and any atom that it replaces returns to its own, so no compound limits their chemical potentials. The Fermi level is in the middle of HSE06's gap, and each method has its own lowest charge there. The elements have r²SCAN's structures and magnetic orders in each method, but for weak moments and moves worth under 0.05 eV, and any change that r²SCAN found in a larger supercell is added in each. Unless it's noted otherwise, the r²SCAN and rev-vdW-DF2 values are VASP's, shifted by our DFT code's difference from it on single points in r²SCAN. The HSE06 value comes from the same code and supercells as its levels, with no dispersion forces. The rev-vdW-DF2 value comes from single points in VASP on r²SCAN's structures and spins, at each charge within 0.5 eV of the lowest in r²SCAN. HSE06's and rev-vdW-DF2's formation energies haven't been checked against measurements.", "r²SCAN": {"program": "VASP, shifted towards our DFT code", "charge": 0, "energy_eV": 5.18}, "HSE06": {"program": "our DFT code", "charge": 0, "energy_eV": 5.04, "by_charge_with_fermi_level_at_valence_band_top_eV": {"+2": 1.08, "0": 5.04, "−2": 14.91}}, "rev-vdW-DF2": {"program": "VASP, shifted towards our DFT code", "charge": 0, "energy_eV": 4.66}, "agreement": {"on_the_sign": "they agree", "spread_eV": 0.52, "spread_as_percent_of_the_mean_size": 10}}, "explaining_quantities": {"about": "These are for the first supercell, and the charges that came out stable, except those whose energy is only an estimate. Each functional relaxes from the last one's structure, and stops once it's predicted to gain under 8 meV more (16 in r²SCAN, after its first step), so distances may be a few hundredths of an Å off its own minimum, or still the last one's. One k-point can split bonds that should be equal, by as much as 6% for a soft centre in a narrow gap, and so a splitting of that size doesn't show a real distortion. A guest's move off its site may be false too. Orbitals are Kohn–Sham ones at the supercell's one k-point, which misses the band edges, and count from that functional's own valence-band top with no correction for the cell's charge, so they aren't transition levels. The nearest atoms needn't all be bonded.", "host_band_edges_on_r²SCAN's_structure_with_the_mean_potentials_aligned": {"r²SCAN": {"valence_band_top_eV": 0.0, "conduction_band_bottom_eV": 5.63}, "HSE06": {"valence_band_top_eV": -0.72, "conduction_band_bottom_eV": 5.9}}, "host_static_permittivity_in_r²SCAN_principal_values": [5.4, 6.1, 6.5], "r²SCAN": {"moments_and_shares": "within VASP's atomic spheres", "nearest_atoms_of_the_replaced_atom_Å": {"Si": [1.72, 1.72, 1.73]}, "by_charge": {"+2": {"nearest_atoms_Å": {"Si": [1.66, 1.73], "O": [2.49]}, "guest_off_its_site_Å": 0.35, "largest_move_of_a_host_atom_Å": 0.92, "the_cell's_moment_μB": 0, "highest_filled_orbital": {"eV": -0.16, "percent_on_the_guest": 0}, "lowest_empty_orbital": {"eV": 3.45, "percent_on_the_guest": 4}}, "0": {"nearest_atoms_Å": {"Si": [1.45, 2.04], "O": [2.3]}, "guest_off_its_site_Å": 1.12, "largest_move_of_a_host_atom_Å": 0.68, "the_cell's_moment_μB": 0, "highest_filled_orbital": {"eV": 0.4, "percent_on_the_guest": 8}, "lowest_empty_orbital": {"eV": 5.05, "percent_on_the_guest": 1}}, "-2": {"nearest_atoms_Å": {"Si": [1.82, 1.94, 2.2]}, "guest_off_its_site_Å": 1.31, "largest_move_of_a_host_atom_Å": 0.4, "the_cell's_moment_μB": 0, "highest_filled_orbital": {"eV": 2.73, "percent_on_the_guest": 1}, "lowest_empty_orbital": {"eV": 5.84, "percent_on_the_guest": 1}}}}, "HSE06": {"moments_and_shares": "Hirshfeld's and Voronoi's, in our DFT code", "nearest_atoms_of_the_replaced_atom_Å": {"Si": [1.72, 1.72, 1.73]}, "by_charge": {"+2": {"nearest_atoms_Å": {"Si": [1.66, 1.74], "O": [2.49]}, "guest_off_its_site_Å": 0.35, "largest_move_of_a_host_atom_Å": 0.93, "the_cell's_moment_μB": 0, "highest_filled_orbital": {"eV": -0.19, "percent_on_the_guest": 0}, "lowest_empty_orbital": {"eV": 4.49, "percent_on_the_guest": 26}}, "0": {"nearest_atoms_Å": {"Si": [1.45, 2.04], "O": [2.29]}, "guest_off_its_site_Å": 1.12, "largest_move_of_a_host_atom_Å": 0.68, "the_cell's_moment_μB": 0, "highest_filled_orbital": {"eV": 0.46, "percent_on_the_guest": 12}, "lowest_empty_orbital": {"eV": 5.95, "percent_on_the_guest": 13}}, "-2": {"nearest_atoms_Å": {"Si": [1.8, 1.97, 2.19]}, "guest_off_its_site_Å": 1.33, "largest_move_of_a_host_atom_Å": 0.42, "the_cell's_moment_μB": 0, "highest_filled_orbital": {"eV": 2.89, "percent_on_the_guest": 7}, "lowest_empty_orbital": {"eV": 6.7, "percent_on_the_guest": 9}}}}, "DD-RSH-CAM": {"moments_and_shares": "Hirshfeld's and Voronoi's, in our DFT code", "nearest_atoms_of_the_replaced_atom_Å": {"Si": [1.72, 1.72, 1.73]}, "by_charge": {"+2": {"nearest_atoms_Å": {"Si": [1.66, 1.75], "O": [2.5]}, "guest_off_its_site_Å": 0.36, "largest_move_of_a_host_atom_Å": 0.95, "the_cell's_moment_μB": 0, "highest_filled_orbital": {"eV": -0.21, "percent_on_the_guest": 0}, "lowest_empty_orbital": {"eV": 6.17, "percent_on_the_guest": 27}}, "0": {"nearest_atoms_Å": {"Si": [1.44, 2.03], "O": [2.27]}, "guest_off_its_site_Å": 1.1, "largest_move_of_a_host_atom_Å": 0.67, "the_cell's_moment_μB": 0, "highest_filled_orbital": {"eV": 0.77, "percent_on_the_guest": 13}, "lowest_empty_orbital": {"eV": 7.67, "percent_on_the_guest": 14}}, "-2": {"nearest_atoms_Å": {"Si": [1.8, 1.99, 2.19]}, "guest_off_its_site_Å": 1.37, "largest_move_of_a_host_atom_Å": 0.41, "the_cell's_moment_μB": 0, "highest_filled_orbital": {"eV": 3.3, "percent_on_the_guest": 7}, "lowest_empty_orbital": {"eV": 8.43, "percent_on_the_guest": 9}}}}}, "structure": {"host": {"relaxed_in": "r²SCAN", "relaxed_by": "our DFT code", "cell": {"a": 8.885, "b": 5.501, "c": 4.856}, "sites": [["Si", "8b", 0.1768, 0.1507, 0], ["O", "4a", 0, 0.2111, 0.0515], ["N", "8b", 0.2182, 0.1241, 0.6551]], "starting_structure": "a measured one from the Crystallography Open Database"}, "defect_in_r²SCAN": {"supercell_vectors_Å": [[8.885, -5.501, 0.0], [-8.885, -5.501, 0.0], [0.0, -5.501, -9.712]], "the_16_nearest_atoms_from_the_guest_by_charge_Å": {"+2": [["Si", -0.45, -0.03, 1.6], ["Si", 0.89, 1.15, -0.94], ["O", 2.34, 0.57, -0.63], ["O", -2.02, 0.25, 1.55], ["N", 0.47, 2.56, -0.13], ["N", 0.47, 1.2, 2.28], ["N", -0.05, -1.54, 2.27], ["N", 0.36, 1.21, -2.54], ["Si", -0.61, -2.59, -1.38], ["N", -0.04, -1.56, -2.59], ["N", 0.47, -3.04, -0.15], ["O", -2.07, -2.29, -0.83], ["Si", 0.85, 2.73, 1.55], ["Si", 0.82, -2.83, 1.52], ["Si", -0.51, -0.07, -3.31], ["O", -2.07, 0.15, -3.05]], "0": [["Si", 0.28, -1.23, -0.71], ["Si", 0.75, 0.91, 1.66], ["O", -1.24, -1.81, -0.68], ["O", -0.89, 1.1, 1.83], ["N", 0.92, -0.79, -2.25], ["N", 1.45, -2.15, 0.13], ["Si", 1.8, 1.88, -0.4], ["N", 1.09, -0.62, 2.51], ["N", -2.89, 0.5, 0.05], ["Si", -2.7, -1.06, -0.71], ["Si", 0.52, 0.74, -2.95], ["Si", -2.46, 0.7, 1.72], ["O", -1.08, 0.95, -2.77], ["N", 1.32, 2.01, -2.11], ["Si", 1.87, -1.97, 1.79], ["O", 3.35, 1.38, -0.37]], "-2": [["Si", 0.4, -1.74, 0.36], ["Si", 1.67, 0.95, 0.31], ["Si", 0.56, -0.13, -2.13], ["Si", 0.74, -0.25, 2.21], ["N", 0.97, -1.63, -1.38], ["N", 1.48, 1.16, -1.46], ["O", -1.04, 0.19, -2.19], ["O", -1.12, -2.46, 0.27], ["O", -0.88, 0.14, 2.57], ["N", -2.94, -0.37, 0.83], ["N", 1.54, 2.6, 0.94], ["Si", -2.62, -1.91, 0.09], ["O", 3.33, 0.57, 0.36], ["Si", -2.45, -0.2, 2.48], ["Si", -2.6, -0.18, -2.33], ["N", 1.51, -3.06, 0.95]]}}}, "notes": {"on all the methods": ["Charges from +2 to −4 were calculated, in a supercell of 80 atoms whose images lie 10.4 Å apart. There, at one mean-value k-point, away from Γ, VASP relaxed 108 defect structures with PBEsol, and then, with r²SCAN, the best at each charge that the defect held. A relaxation stops, often at its first step in the second functional, once it is predicted to gain under 4 meV more in the first or 8 meV in the second (16 after its first step), and that gain is counted. One that runs out of steps may have up to 50 meV left. The size correction (after Kumagai and Oba) uses a static permittivity of 5.4 to 6.5 by axis. Of the structures in PBEsol, 64 began from random distortions, at charges of +2, +1, 0, −1, −2 and −3. Where PBEsol left other forms near the best there, the lowest few were relaxed in r²SCAN too. Last, 14 in PBEsol began from the best structure of a nearby charge. That stage found no clearly lower state that is counted. Since the first supercell's size can decide between close structures, one more of them, at a charge of −2, was relaxed in r²SCAN in a larger one too. No clearly lower state came of that.", "Only the nearest neighbours are listed, so longer bonds may be left out.", "Every value leaves out spin–orbit coupling, which in r²SCAN hardly changes the host's gap.", "The host was relaxed with its symmetry kept. On a coarser k-mesh that both codes took, VASP's gap with the supercell's PAW files differs from our DFT code's in HSE06 by +0.005 eV (+0.1%), and in DD-RSH-CAM by +0.015 eV (+0.2%).", "DD-RSH-CAM's share of exact exchange comes from the electronic permittivity in r²SCAN, and wasn't made self-consistent. Fitted to the screening in the random-phase approximation on r²SCAN's bands, its inverse range is 1.41 Å⁻¹.", "The search can still miss a lower structure. In 91 settled defects of a random sample, twelve further random starting structures at each charge that they held lowered the least energy at some Fermi level by over 0.1 eV in 11, in r²SCAN's first supercell. The median of those falls was 0.4 eV (17% of the gap), and the largest 1.9 eV. Counting unstable charges too, 27 of 424 states fell by over 0.1 eV. This record's values include no such further random structures.", "To scale any error here, 0.1 eV is 1.5% of this crystal's gap in HSE06. The tests and other runs of ours that the methods' notes cite mostly used earlier builds of the programs."], "on r²SCAN": ["Aligned by the mean electrostatic potential, HSE06's valence-band top lies 0.72 eV below r²SCAN's, and its conduction-band bottom 0.27 eV above r²SCAN's, whose gap is 5.63 eV with the supercell's settings. Unless it is said below, a deep level stays put while those edges move, so its depth changes by that edge's shift.", "With r²SCAN, VASP also relaxed the states that are stable or nearly so in a larger supercell, of 160 atoms whose images lie 13.2 Å apart, and corrected them likewise. That changed their energies by −0.06 eV at +2, −0.01 eV at +1, +0.02 eV at 0, +0.02 eV at −1 and −0.07 eV at −2. The results include those changes, while the structures and the relaxation that follows a capture are the first cell's. Any other charge takes the change of the nearest one that was repeated. Counting from the valence-band top, the first cell alone gave (+2/0) at 1.96 eV; (0/−2) at 5.06 eV.", "The level (+2/0) takes more than one electron at once (negative U), and there the charge +1 lies 0.44 eV higher. The level (0/−2) takes more than one electron at once, but there the charge −1 lies 0.07 eV higher, so near that a negative U isn't shown.", "At a charge of +2, it has 2 Si at 1.66 to 1.73 Å, where N had 3 Si at 1.72 Å (of which 1 Si is now 3.00 Å away), and lies 0.4 Å off the site, and one Si atom has moved 0.9 Å away from the defect's site. At a charge of 0, it has 1 Si at 1.45 Å, where N had 3 Si at 1.72 Å (of which 2 Si are now 2.04 to 2.63 Å away), and lies 1.1 Å off the site. At a charge of −2, it has 3 Si at 1.82 to 2.20 Å, where N had 3 Si at 1.72 Å (of which 1 Si is now 2.34 Å away), and lies 1.3 Å off the site.", "At a charge of +2 the defect can capture an electron from the conduction-band bottom, which frees 4.17 eV. The atoms then move, by 4.6 amu^½ Å in mass-weighted distance, and give 1.57 eV to phonons, so the emission peaks at 2.60 eV. Of that relaxation, 0.22 eV is the correction for the cell's size, mostly for the ions' polarisation beyond it. The motion and its forces are only those within the cell. Any error in HSE06's gap passes into these energies. So this capture's relaxation probably includes a step from one well to another, which one pair of parabolas doesn't describe, and no phonon energy, Huang–Rhys factor, barrier or width is given. This capture is at the level (+2/+1), 2.45 eV above the valence-band top and 4.17 eV below the conduction-band bottom. That isn't among the levels above, since the state at a charge of +1 misses being stable by 0.44 eV where it comes nearest. In that state, with one unpaired electron and 61% of the atoms' spin on three Si and one N, it has 2 Si at 1.55 to 1.85 Å, where N had 3 Si at 1.72 Å (of which 1 Si is now 2.35 Å away), and lies 0.6 Å off the site. The electron is taken from its band's edge, though by this method it first traps itself in this crystal, by perhaps 0.17 eV, which would lower the zero-phonon line by as much. In our tests of an earlier version of this method in GaN, emission peaks were 0.15 to 0.9 eV too low, or 4 to 26% of its gap.", "With the Fermi level at the valence-band top, the formation energy is 28.08 eV at a charge of −4. By these runs that charge is never stable, and in a larger cell the defect may not keep it.", "H₂, N₂ and O₂ are taken as no richer than at 1000 K and 1 bar, and all else is at 0 K. With the Fermi level less than 0.21 eV above the valence-band top its energy is below zero, so it would form until it had pushed the Fermi level back.", "The size correction reaches 3.1 eV in the first supercell, so the energy at a charge of −3 is less sure. HSE06 often makes so wide a gap too narrow, by a few tenths of an eV or, in the widest, by over 2 eV, so levels may lie further from one edge or both than is given, and one just inside the true gap may be missed. The edges' error also passes into the formation energies of charged states, and of those with a shallow or localised carrier.", "The chemical potentials rest on energies at 0 K in r²SCAN, by our DFT code, of the elements, the host and any competing phases, each relaxed within its symmetry and searched for lower magnetic states in small cells. Those phases were picked from lists of known and predicted crystals by earlier calculations and learned potentials' estimates, so one may have been missed. Unmeasured cells that seem to be only the host with a little of the guest weren't counted.", "Between the charges +2 and 0 this H's Bader charge changes by only 0.01 e, so the carriers that make that difference probably lie mostly on the host's atoms.", "Between the charges 0 and −2 this H's Bader charge changes by only 0.16 e, so the carriers that make that difference probably lie mostly on the host's atoms."], "on HSE06": ["Our DFT code then relaxed the perfect cell and seven of the defect's structures in HSE06, on the same lattice. The perfect cell's atoms hardly moved. The valence-band top and the gap of 6.60 eV are HSE06's by our DFT code for the crystal's own cell, whose atoms were relaxed likewise, but on a k-mesh and with its symmetry kept. That narrowed the gap by 0.02 eV.", "At each structure's end our DFT code searched for a lower electronic state, with the net spin free. The atoms were held in that search, so it can miss a state that is lower only once they have moved. For the states that count it found none more than 0.03 eV lower.", "With r²SCAN, VASP also relaxed the states that are stable or nearly so in a larger supercell, of 160 atoms whose images lie 13.2 Å apart, and corrected them likewise. That changed their energies by −0.06 eV at +2, −0.01 eV at +1, +0.02 eV at 0, +0.02 eV at −1 and −0.07 eV at −2. HSE06 wasn't run in that cell, and its energies at those charges are given the same changes. Any other charge takes the change of the nearest one that was repeated.", "As the Fermi level rises through the gap, the defect's charge goes from +2 to 0, then −2. (+2/0) lies 1.98 eV above the valence-band top and 4.61 eV below the conduction-band bottom. It takes more than one electron at once (negative U), and there the charge +1 lies 0.57 eV higher. (0/−2) lies 4.93 eV above the valence-band top and 1.66 eV below the conduction-band bottom. It takes more than one electron at once (negative U), and there the charge −1 lies 0.16 eV higher.", "Counting from the valence-band top, the study from r²SCAN's energies, in HSE06's gap of 6.62 eV on r²SCAN's structure, has (+2/0) at 2.00 eV; (0/−2) at 5.01 eV.", "At a charge of +2, it has 2 Si at 1.66 to 1.74 Å, where N had 3 Si at 1.72 Å (of which 1 Si is now 3.00 Å away), and lies 0.4 Å off the site, and one Si atom has moved 0.9 Å away from the defect's site. At a charge of 0, it has 1 Si at 1.45 Å, where N had 3 Si at 1.72 Å (of which 2 Si are now 2.04 to 2.61 Å away), and lies 1.1 Å off the site. At a charge of −2, it has 3 Si at 1.80 to 2.19 Å, where N had 3 Si at 1.72 Å (of which 1 Si is now 2.35 Å away), and lies 1.3 Å off the site.", "The defect's own relaxation in HSE06 gained 0.01 eV at +2, 0.01 eV at +1, 0.01 eV at 0, 0.01 eV at −1, 0.02 eV at −2, 0.01 eV at −3 and 0.01 eV at −4.", "The following capture's numbers are only for information, and aren't settled, since one of its two states isn't counted as stable. At a charge of −2 the defect can capture a hole from the valence-band top, which frees 4.77 eV. The atoms then move, by 1.9 amu^½ Å in mass-weighted distance, and give 1.44 eV to phonons, so the emission peaks at 3.33 eV. Of that relaxation, 0.27 eV is the correction for the cell's size, mostly for the ions' polarisation beyond it. The motion and its forces are only those within the cell. By the forces that set off that motion, the phonons' mean energy is 80 meV, and so the Huang–Rhys factor is 18. That makes the band 0.80 eV wide at half its height in the cold, and 0.84 eV at 300 K. The two states' parabolas cross 1.9 eV up, which is the classical barrier to capture without light. Any error in HSE06's gap passes into these energies. This capture is at the level (−1/−2), 4.77 eV above the valence-band top and 1.82 eV below the conduction-band bottom. That isn't among the levels above, since the state at a charge of −1 misses being stable by 0.16 eV where it comes nearest. In that state, with one unpaired electron and 59% of the atoms' spin on three Si, it has 1 Si at 1.54 Å, where N had 3 Si at 1.72 Å (of which 2 Si are now 2.39 to 2.46 Å away), and lies 1.4 Å off the site.", "HSE06 often makes so wide a gap too narrow, by a few tenths of an eV or, in the widest, by over 2 eV, so levels may lie further from one edge or both than is given, and one just inside the true gap may be missed."], "on DD-RSH-CAM": ["Our DFT code then relaxed the perfect cell and seven of the defect's structures in DD-RSH-CAM, on the same lattice. The perfect cell's atoms moved by up to 0.09 Å, which gained 0.27 eV, and the defect's structures were given the same moves beforehand. The valence-band top and the gap of 8.13 eV are DD-RSH-CAM's by our DFT code for the crystal's own cell, whose atoms were relaxed likewise, but on a k-mesh and with its symmetry kept. That narrowed the gap by 0.09 eV. DD-RSH-CAM's share of exact exchange falls from 100% at short range to 31% at long range, which is the inverse of the crystal's electronic permittivity, and is half way between at 0.3 Å.", "At each structure's end our DFT code searched for a lower electronic state, with the net spin free. The atoms were held in that search, so it can miss a state that is lower only once they have moved. For the states that count it found none more than 0.03 eV lower.", "With r²SCAN, VASP also relaxed the states that are stable or nearly so in a larger supercell, of 160 atoms whose images lie 13.2 Å apart, and corrected them likewise. That changed their energies by −0.06 eV at +2, −0.01 eV at +1, +0.02 eV at 0, +0.02 eV at −1 and −0.07 eV at −2. DD-RSH-CAM wasn't run in that cell, and its energies at those charges are given the same changes. Any other charge takes the change of the nearest one that was repeated.", "As the Fermi level rises through the gap, the defect's charge goes from +2 to 0, then −2. (+2/0) lies 3.06 eV above the valence-band top and 5.07 eV below the conduction-band bottom. It takes more than one electron at once (negative U), and there the charge +1 lies 0.55 eV higher. (0/−2) lies 6.07 eV above the valence-band top and 2.06 eV below the conduction-band bottom. It takes more than one electron at once (negative U), and there the charge −1 lies 0.16 eV higher.", "Counting from the valence-band top, the study from r²SCAN's energies, in HSE06's gap of 6.6 eV, has (+2/0) at 2.00 eV; (0/−2) at 5.01 eV. That puts (+2/0) 4.61 eV and (0/−2) 1.60 eV below HSE06's conduction-band bottom.", "At a charge of +2, it has 2 Si at 1.66 to 1.75 Å, where N had 3 Si at 1.72 Å (of which 1 Si is now 3.02 Å away), and lies 0.4 Å off the site, and one Si atom has moved 0.9 Å away from the defect's site. At a charge of 0, it has 1 Si at 1.44 Å, where N had 3 Si at 1.72 Å (of which 2 Si are now 2.03 to 2.59 Å away), and lies 1.1 Å off the site. At a charge of −2, it has 3 Si at 1.80 to 2.19 Å, where N had 3 Si at 1.72 Å (of which 1 Si is now 2.35 Å away), and lies 1.4 Å off the site.", "At a charge of −4 it can rearrange, but the best such structure that was found misses being stable by 0.45 eV where it comes nearest: it has 2 Si at 1.74 to 1.93 Å, where N had 3 Si at 1.72 Å (of which 1 Si is now 2.13 Å away), and lies 1.4 Å off the site.", "The defect's own relaxation in DD-RSH-CAM gained 0.04 eV at +2, 0.03 eV at +1, 0.04 eV at 0, 0.04 eV at −1, 0.05 eV at −2, 0.03 eV at −3 and 0.04 eV at −4.", "The following capture's numbers are only for information, and aren't settled, since one of its two states isn't counted as stable. At a charge of −2 the defect can capture a hole from the valence-band top, which frees 5.91 eV. The atoms then move, by 1.9 amu^½ Å in mass-weighted distance, and give 1.52 eV to phonons, so the emission peaks at 4.39 eV. Of that relaxation, 0.28 eV is the correction for the cell's size, mostly for the ions' polarisation beyond it. The motion and its forces are only those within the cell. By the forces that set off that motion, the phonons' mean energy is 84 meV, and so the Huang–Rhys factor is 18. That makes the band 0.84 eV wide at half its height in the cold, and 0.88 eV at 300 K. The two states' parabolas cross 3.2 eV up, which is the classical barrier to capture without light. Any error in DD-RSH-CAM's gap passes into these energies. This capture is at the level (−1/−2), 5.91 eV above the valence-band top and 2.22 eV below the conduction-band bottom. That isn't among the levels above, since the state at a charge of −1 misses being stable by 0.16 eV where it comes nearest. In that state, with one unpaired electron and 58% of the atoms' spin on three Si, it has 1 Si at 1.54 Å, where N had 3 Si at 1.72 Å (of which 2 Si are now 2.37 to 2.47 Å away), and lies 1.4 Å off the site.", "In our tests on oxides of Zn, Cd or main-group metals, DD-RSH-CAM's gap was usually wider than the measured one, in nine of them by 0.7 eV on average. So this gap may be too wide, and levels may lie nearer one edge or both than is given."]}, "run_times": ["HSE06 single point, with a search for lower states, in our DFT code, 2 runs (80 atoms): 199 to 237 s each on 8 vCPUs (AMD EPYC).", "HSE06 relaxation, with a search for lower states, in our DFT code (80 atoms): 94 s on 8 vCPUs (AMD EPYC).", "HSE06 band edges of the host in our DFT code (10 atoms): 11 s on 16 vCPUs (AMD EPYC).", "HSE06 relaxation of the host's own cell in our DFT code (10 atoms): 100 s on 8 vCPUs (Intel Xeon).", "HSE06 band edges of the host in our DFT code (10 atoms): 27 s on 8 vCPUs (Intel Xeon).", "HSE06 relaxation, with a search for lower states, in our DFT code, 7 runs (80 atoms): 13 to 29 s each on one H200.", "DD-RSH-CAM single point, with a search for lower states, in our DFT code, 2 runs (80 atoms): 254 to 300 s each on 8 vCPUs (AMD EPYC).", "DD-RSH-CAM relaxation, with a search for lower states, in our DFT code (80 atoms): 207 s on 8 vCPUs (AMD EPYC).", "DD-RSH-CAM band edges of the host in our DFT code (10 atoms): 16 s on 16 vCPUs (AMD EPYC).", "DD-RSH-CAM relaxation of the host's own cell in our DFT code (10 atoms): 52 s on 8 vCPUs (AMD EPYC).", "DD-RSH-CAM band edges of the host in our DFT code (10 atoms): 79 s on 8 vCPUs (Intel Xeon).", "DD-RSH-CAM relaxation, with a search for lower states, in our DFT code, 7 runs (80 atoms): 20 to 44 s each on one H200.", "HSE06 single point of a reference in our DFT code, 2 runs (2 atoms): 5 to 6 s each on 8 vCPUs (AMD EPYC).", "r²SCAN single point, with a search for lower states, in our DFT code, 4 runs (80 atoms): 30 to 37 s each on 8 vCPUs (AMD EPYC).", "r²SCAN single point of a reference in our DFT code, 2 runs (2 atoms): 3 to 4 s each on 8 vCPUs (AMD EPYC).", "G₀W₀ of the host in our DFT code (10 atoms): 10 s on 16 vCPUs (AMD EPYC).", "G₀W₀ of a doped supercell in our DFT code, 3 runs (80 atoms): 38 to 41 s each on 16 vCPUs (AMD EPYC)."]}